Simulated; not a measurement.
{"formula": "La3Pd7Ag2", "space_group": "R-3m", "property": "Bader charges", "method": {"name": "r²SCAN, with Bader's analysis of the density", "program": "our DFT code", "known_error": "In our tests on over 100 crystals, our DFT code's and VASP's mean charges of an element differed by 0.01 e in the median, and by about 0.3 e at most, in perchlorates, where our DFT code's match a calculation with all the electrons."}, "notes": ["Sites are numbered by element in the order of the structure's list, and are given only where an element's atoms differ by 0.05 e or more.", "A Bader charge is not an oxidation state: in a salt it's usually smaller, and in an alloy it also counts how the atoms share the space.", "Our own script averages the atoms' charges, and gives any maximum of the density on a bond between two like atoms of a non-metal or metalloid to those atoms.", "Electrons between the atoms, as in an electride, count as an atom's unless the density has a maximum there."], "values": {"mean_charges_e": {"La": 1.5, "Pd": -0.58, "Ag": -0.23}, "charges_of_unlike_sites_e": {"La1": 1.59, "La2": 1.46}, "mean_basin_volumes_Å3": {"La": 21.5, "Pd": 19.3, "Ag": 18.3}}, "structure": {"cell": {"a": 5.512, "c": 26.925}, "sites": [["La", "3a", 0, 0, 0], ["La", "6c", 0, 0, 0.1377], ["Pd", "3b", 0, 0, 0.5], ["Pd", "18h", 0.1652, 0.8348, 0.2487], ["Ag", "6c", 0, 0, 0.3335]], "relaxed_in": "r²SCAN", "starting_structure": "a calculated one from the Alexandria database"}, "ground_state": {"method": "r²SCAN", "program": "our DFT code", "energy_above_hull_meV_per_atom": 37, "magnetic_order": "none"}, "run_times": {"this_property": ["Our DFT code, r²SCAN single point with Bader charges (12 atoms, 392 k-points): 73 s on 4 vCPUs (Intel Xeon)."]}}